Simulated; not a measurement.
{"formula": "HfTa4Nb2", "space_group": "Ama2", "property": "electric field gradients and quadrupole couplings", "method": {"name": "r²SCAN", "program": "dft", "known_error": "In our tests on 74 crystals, 83 quadrupole couplings of various elements lay typically 10% from the measured ones, and within 25% four times in five, though small ones can be far off."}, "notes": ["The gradients are for atoms at rest. Vzz is the tensor's principal value of largest size. A coupling is the size of eQVzz/h, for the isotope's tabulated quadrupole moment Q (Stone, IAEA, INDC(NDS)-0833, 2021). A site's number counts its element's sites in the structure's order.", "Spin–orbit coupling is left out, which can move the gradients at and beside Hf and Ta. In our tests it moved some heavy elements' by next to nothing, and Bi's in Bi₂Se₃ by over half."], "caution": "Some of these results are doubtful; see the notes after them.", "structure": {"cell": {"a": 5.07, "b": 13.49, "c": 7.722}, "sites": [["Hf", "4b", 0.25, 0.1486, 0], ["Ta", "4b", 0.25, 0.0586, 0.3731], ["Ta", "4b", 0.25, 0.2067, 0.6355], ["Ta", "4b", 0.25, 0.2926, 0.308], ["Ta", "4b", 0.25, 0.4373, 0.5828], ["Nb", "4a", 0, 0, 0.7273], ["Nb", "4b", 0.25, 0.354, 0.9504]], "relaxed_in": "r²SCAN", "starting_structure": "a calculated one from the Alexandria database"}, "values": {"sites": {"Hf": {"Vzz_1e21_V_per_m2": -7.36, "asymmetry": 0.66, "isotope": "177Hf", "quadrupole_coupling_size_MHz": 600, "highest_NQR_line_MHz": 123}, "Ta1": {"Vzz_1e21_V_per_m2": 2.47, "asymmetry": 0.07, "isotope": "181Ta", "quadrupole_coupling_size_MHz": 189, "highest_NQR_line_MHz": 40.5}, "Ta2": {"Vzz_1e21_V_per_m2": 7.9, "asymmetry": 0.52, "isotope": "181Ta", "quadrupole_coupling_size_MHz": 605, "highest_NQR_line_MHz": 126}, "Ta3": {"Vzz_1e21_V_per_m2": -3.32, "asymmetry": 0.82, "isotope": "181Ta", "quadrupole_coupling_size_MHz": 254, "highest_NQR_line_MHz": 50.6}, "Ta4": {"Vzz_1e21_V_per_m2": 7.65, "asymmetry": 0.92, "isotope": "181Ta", "quadrupole_coupling_size_MHz": 586, "highest_NQR_line_MHz": 114}, "Nb1": {"Vzz_1e21_V_per_m2": 18.8, "asymmetry": 0.02, "Vzz_axis": "along a (towards a neighbouring Nb)", "isotope": "93Nb", "quadrupole_coupling_size_MHz": 146, "highest_NQR_line_MHz": 24.3}, "Nb2": {"Vzz_1e21_V_per_m2": 5.51, "asymmetry": 0.1, "Vzz_axis": "along its bonds to Hf and Ta", "isotope": "93Nb", "quadrupole_coupling_size_MHz": 42.6, "highest_NQR_line_MHz": 7.09}}}, "ground_state": {"method": "r²SCAN", "program": "dft", "energy_above_hull_meV_per_atom": 86, "magnetic_order": "none"}, "notes_on_the_results": {"notes": ["By Löwdin's projections, Nb1's d orbitals hold 4.32 electrons, and dxy + dx²−y² − (dxz + dyz)/2 − dz² is −0.29, with z along the axis of Vzz; Nb2's d orbitals hold 4.39 electrons, and dxy + dx²−y² − (dxz + dyz)/2 − dz² is −0.11, with z along the axis of Vzz. These counts move charge from anions to cations, so they compare only between sites with like neighbours, and to about 0.03 electron. A positive imbalance makes Vzz more positive, but uneven p orbitals, which aren't counted, often outweigh it.", "At Hf, Ta1, Ta2, Ta3 and Ta4, a coarser mesh of k-points may change the gradient by up to a quarter, or by 0.04 × 10²¹ V/m² where it is small.", "Where the asymmetry is near 1, Vzz's sign and axis say little."]}, "run_times": {"this_property": ["r²SCAN single point with electric field gradients, 2 runs (14 atoms): 30 s (320 k-points) and 61 s (800 k-points) on 16 vCPUs (Intel Xeon).", "r²SCAN single point (14 atoms, 320 k-points): 19 s on 16 vCPUs (AMD EPYC).", "Together these used 29 vCPU-minutes."]}}